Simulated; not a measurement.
{"material": "monolayer PtSe₂ on Mg(10-10)", "family": "contacts to monolayer semiconductors", "design": {"channel": "PtSe2", "contact": "Mg", "face": "(10-10)"}, "system": "monolayer PtSe₂ on Mg(10-10)", "channel": "PtSe₂", "contact": "Mg", "contact_structure": "hcp", "contact_face": "(10-10)", "method": "One unstrained sheet on a slab of the contact, relaxed in r²SCAN+rVV10 by our DFT code, with 0.1 eV of Gaussian smearing, from a structure that the learned potential PET-MAD had chosen and relaxed. The Fermi level and the electrostatic potential are from r²SCAN+rVV10 single points in our DFT code. The work of separation is from r²SCAN+rVV10 single points on the whole and its two parts, in our DFT code. The free sheet's HSE06 band edges, from our DFT code, with corrections for spin–orbit coupling and the k-mesh from r²SCAN+rVV10 in VASP 6.6.1 (our patched build), are placed by the electrostatic potential at the sheet's innermost atoms. The values are the cells' weighted mean. The sheet can shift the work function even of this contact's underside, so that is taken from a single point on each bare slab, with the contact's atoms left in place, in r²SCAN+rVV10 in our DFT code. The change in the vacuum level is counted from that bare underside too, so it includes any change that the sheet makes by moving the contact's top atoms.", "check_against_measurements": {"summary": "Against published spectra of 18 monolayers on clean conductors (such as those of Bruix et al.), hole barriers were 0.20 eV off (root mean square, and 0.64 at worst), and the change from one channel to another 0.13 eV off, while three monolayer transistors' electron barriers (Xing et al. and Liu et al.) were 0.16 to 0.63 eV under the calculated ones. The change from one contact to another is much less sure: in those spectra it was 0.23 eV off, no better than predicting no change (0.20), and in devices, mostly of thicker flakes that were calculated as one sheet, it was 0.34 eV off against 0.42, a gain that rests on one laboratory's series, with only 5 of 14 large calculated changes measured at half their size or more. One more measured contact gave no result, as its relaxation didn't settle. A later comparison, with one spectrum each of MoSSe, WSSe, PtTe₂, phosphorene, arsenene and PbI₂ (such as that of Sakano et al.), was worse: their hole barriers were 0.38 eV off (0.73 for phosphorene), and a change of channel 0.41 eV, against 0.73 for predicting none. Beyond those, only the dichalcogenides of Mo and W, PtSe₂, InSe and GaSe were compared. The other properties, the metallic compounds and most of the other contacts weren't.", "properties": {"electron barrier": {"bar": "missed, with an error of 0.23 eV in a change of contact in spectra, against 0.20 for predicting no change, though it met the bar in devices and, over all the spectra, for a change of channel", "least_change_taken_as_resolved": "0.45 eV"}, "hole barrier": {"bar": "missed, with an error of 0.23 eV in a change of contact in spectra, against 0.20 for predicting no change, though it met the bar in devices and, over all the spectra, for a change of channel", "least_change_taken_as_resolved": "0.45 eV"}}, "failed": {"a barrier's change between two contacts, against spectra": "an error in a change of 0.23 eV, against a bar of 0.40 and 0.20 for predicting no change, though it beat that against devices"}}, "limits": "This is an ideal, clean and static contact to an undoped sheet, unlike a metal that is evaporated straight onto one. The free sheet's edges are moved rigidly, which leaves out the contact's screening of the gap and the mixing of their states. Barriers read from transistors can be far lower. Only pure Fe, Co and Ni have spin, and no charge density wave is looked for, though a contact's free top layer can relax into one. A thin slab's work function and the change in its vacuum level swing with its thickness, and the sheet can settle differently on each slab. Here the two slabs' changes are 0.06 eV apart (1.6% of the work function).", "caution": "Some of these results are doubtful; see the notes after them.", "definitions": "The electron barrier is the sheet's conduction edge less the Fermi level, and the hole barrier the Fermi level less its valence edge. The spacing is between the two facing planes of atoms. The work of separation parts the two without letting either relax.", "free_sheet": {"structure": "1T", "lattice_A": [3.684, 3.684], "ionisation_energy_eV": 5.874, "electron_affinity_eV": 4.133}, "values": {"electron_barrier_eV": null, "hole_barrier_eV": null, "work_function_of_slab_underside_eV": 3.628, "vacuum_level_change_on_adding_sheet_eV": 1.234, "rigid_work_of_separation_J_per_m2": 0.856, "spacing_between_outer_planes_A": 2.023}, "cells": [{"contact_thickness": "8 planes", "contact_strains": [0.0054, -0.0163], "area_A2": 129.32, "weight": 0.5, "values": {"electron_barrier_eV": null, "hole_barrier_eV": null, "work_function_of_slab_underside_eV": 3.611, "vacuum_level_change_on_adding_sheet_eV": 1.263, "rigid_work_of_separation_J_per_m2": 0.83, "spacing_between_outer_planes_A": 2.027}, "largest_force_eV_per_A": 0.029, "structure_from_learned_potential": {"cell_A": [[0.0, 6.382, 0.0], [-20.264, -3.191, 0.0], [0.0, 0.0, 27.775]], "symbols": ["Pt", "Se", "Se", "Pt", "Se", "Se", "Pt", "Se", "Se", "Pt", "Se", "Se", "Pt", "Se", "Se", "Pt", "Se", "Se", "Pt", "Se", "Se", "Pt", "Se", "Se", "Pt", "Se", "Se", "Pt", "Se", "Se", "Pt", "Se", "Se", "Mg", "Mg", "Mg", "Mg", "Mg", "Mg", "Mg", "Mg", "Mg", "Mg", "Mg", "Mg", "Mg", "Mg", "Mg", "Mg", "Mg", "Mg", "Mg", "Mg", "Mg", "Mg", "Mg", "Mg", "Mg", "Mg", "Mg", "Mg", "Mg", "Mg", "Mg", "Mg", "Mg", "Mg", "Mg", "Mg", "Mg", "Mg", "Mg", "Mg", "Mg", "Mg", "Mg", "Mg", "Mg", "Mg", "Mg", "Mg", "Mg", "Mg", "Mg", "Mg", "Mg", "Mg", "Mg", "Mg", "Mg", "Mg", "Mg", "Mg", "Mg", "Mg", "Mg", "Mg"], "positions_A": [[-33.181, 0.422, 19.437], [-33.189, 2.573, 20.772], [-31.363, 1.484, 18.023], [-29.502, 0.44, 19.424], [-29.503, 2.556, 20.772], [-27.668, 1.508, 18.032], [-31.344, 3.631, 19.424], [-31.343, 5.748, 20.772], [-29.487, 4.67, 18.033], [-25.815, 0.439, 19.403], [-25.812, 2.538, 20.763], [-23.96, 1.499, 17.97], [-27.663, 3.613, 19.44], [-27.656, 5.764, 20.775], [-25.832, 4.64, 18.077], [-22.141, 0.418, 19.421], [-22.128, 2.566, 20.755], [-20.294, 1.42, 18.09], [-23.969, 3.619, 19.416], [-23.978, 5.754, 20.757], [-22.149, 4.694, 17.985], [-18.439, 0.418, 19.414], [-18.453, 2.564, 20.751], [-16.626, 1.501, 17.96], [-20.29, 3.619, 19.383], [-20.287, 5.712, 20.75], [-18.436, 4.691, 17.978], [-14.766, 0.437, 19.398], [-14.766, 2.536, 20.76], [-12.916, 1.508, 18.028], [-16.612, 3.616, 19.413], [-16.604, 5.754, 20.754], [-14.754, 4.636, 18.08], [-0.0, 0.069, 16.142], [-5.052, -0.027, 15.936], [-10.149, -0.034, 15.991], [-15.19, 0.012, 16.072], [-0.001, 3.186, 15.891], [-5.079, 3.197, 16.061], [-10.124, 3.158, 15.997], [-15.22, 3.165, 15.929], [-2.537, 4.799, 15.19], [-7.594, 4.771, 15.218], [-12.666, -1.599, 15.172], [-17.741, -1.585, 15.194], [-2.528, 1.602, 15.196], [-7.604, 1.591, 15.169], [-12.68, 1.581, 15.217], [-17.732, 1.609, 15.189], [0.0, 4.786, 13.319], [-5.066, 4.786, 13.319], [-10.132, -1.595, 13.319], [-15.198, -1.595, 13.319], [0.0, 1.595, 13.319], [-5.066, 1.595, 13.319], [-10.132, 1.595, 13.319], [-15.198, 1.595, 13.319], [-2.533, 3.191, 12.458], [-7.599, 3.191, 12.458], [-12.665, 3.191, 12.458], [-17.731, 3.191, 12.458], [-2.533, 0.0, 12.458], [-7.599, 0.0, 12.458], [-12.665, 0.0, 12.458], [-17.731, 0.0, 12.458], [0.0, 3.191, 10.56], [-5.066, 3.191, 10.56], [-10.132, 3.191, 10.56], [-15.198, 3.191, 10.56], [0.0, 0.0, 10.56], [-5.066, 0.0, 10.56], [-10.132, 0.0, 10.56], [-15.198, 0.0, 10.56], [-2.533, 1.595, 9.715], [-7.599, 1.595, 9.715], [-12.665, 1.595, 9.715], [-17.731, 1.595, 9.715], [-2.533, 4.786, 9.715], [-7.599, 4.786, 9.715], [-12.665, -1.595, 9.715], [-17.731, -1.595, 9.715], [0.0, 1.595, 7.781], [-5.066, 1.595, 7.781], [-10.132, 1.595, 7.781], [-15.198, 1.595, 7.781], [0.0, 4.786, 7.781], [-5.066, 4.786, 7.781], [-10.132, -1.595, 7.781], [-15.198, -1.595, 7.781], [-2.533, 0.0, 7.0], [-7.599, 0.0, 7.0], [-12.665, 0.0, 7.0], [-17.731, 0.0, 7.0], [-2.533, 3.191, 7.0], [-7.599, 3.191, 7.0], [-12.665, 3.191, 7.0], [-17.731, 3.191, 7.0]]}, "structure_after_dft": {"cell_A": [[0.0, 6.382, 0.0], [-20.264, -3.191, 0.0], [0.0, 0.0, 27.775]], "symbols": ["Pt", "Se", "Se", "Pt", "Se", "Se", "Pt", "Se", "Se", "Pt", "Se", "Se", "Pt", "Se", "Se", "Pt", "Se", "Se", "Pt", "Se", "Se", "Pt", "Se", "Se", "Pt", "Se", "Se", "Pt", "Se", "Se", "Pt", "Se", "Se", "Mg", "Mg", "Mg", "Mg", "Mg", "Mg", "Mg", "Mg", "Mg", "Mg", "Mg", "Mg", "Mg", "Mg", "Mg", "Mg", "Mg", "Mg", "Mg", "Mg", "Mg", "Mg", "Mg", "Mg", "Mg", "Mg", "Mg", "Mg", "Mg", "Mg", "Mg", "Mg", "Mg", "Mg", "Mg", "Mg", "Mg", "Mg", "Mg", "Mg", "Mg", "Mg", "Mg", "Mg", "Mg", "Mg", "Mg", "Mg", "Mg", "Mg", "Mg", "Mg", "Mg", "Mg", "Mg", "Mg", "Mg", "Mg", "Mg", "Mg", "Mg", "Mg", "Mg", "Mg"], "positions_A": [[-33.188, 0.425, 19.496], [-33.2, 2.585, 20.811], [-31.361, 1.49, 18.094], [-29.505, 0.449, 19.483], [-29.502, 2.56, 20.824], [-27.674, 1.522, 18.074], [-31.347, 3.638, 19.486], [-31.349, 5.755, 20.823], [-29.492, 4.675, 18.104], [-25.816, 0.445, 19.441], [-25.813, 2.532, 20.803], [-23.952, 1.511, 18.01], [-27.664, 3.617, 19.498], [-27.654, 5.778, 20.813], [-25.832, 4.639, 18.136], [-22.142, 0.42, 19.47], [-22.126, 2.574, 20.783], [-20.294, 1.419, 18.14], [-23.971, 3.623, 19.468], [-23.978, 5.761, 20.792], [-22.16, 4.707, 18.017], [-18.445, 0.42, 19.466], [-18.461, 2.572, 20.781], [-16.634, 1.513, 18.004], [-20.293, 3.626, 19.407], [-20.293, 5.701, 20.784], [-18.424, 4.707, 18.01], [-14.77, 0.444, 19.435], [-14.775, 2.528, 20.8], [-12.909, 1.521, 18.07], [-16.616, 3.621, 19.468], [-16.608, 5.762, 20.789], [-14.756, 4.633, 18.139], [0.002, 0.05, 16.156], [-5.058, -0.024, 15.986], [-10.148, -0.025, 16.041], [-15.175, 0.012, 16.111], [0.002, 3.18, 15.941], [-5.087, 3.196, 16.1], [-10.113, 3.168, 16.049], [-15.204, 3.168, 15.978], [-2.539, 4.792, 15.18], [-7.598, 4.779, 15.216], [-12.659, -1.605, 15.134], [-17.732, -1.588, 15.196], [-2.53, 1.6, 15.197], [-7.603, 1.586, 15.13], [-12.665, 1.589, 15.216], [-17.723, 1.602, 15.182], [0.0, 4.786, 13.323], [-5.066, 4.786, 13.323], [-10.132, -1.595, 13.323], [-15.198, -1.595, 13.323], [0.0, 1.595, 13.323], [-5.066, 1.595, 13.323], [-10.132, 1.595, 13.323], [-15.198, 1.595, 13.323], [-2.533, 3.191, 12.425], [-7.599, 3.191, 12.425], [-12.665, 3.191, 12.425], [-17.731, 3.191, 12.425], [-2.533, 0.0, 12.425], [-7.599, 0.0, 12.425], [-12.665, 0.0, 12.425], [-17.731, 0.0, 12.425], [0.0, 3.191, 10.525], [-5.066, 3.191, 10.525], [-10.132, 3.191, 10.525], [-15.198, 3.191, 10.525], [0.0, 0.0, 10.525], [-5.066, 0.0, 10.525], [-10.132, 0.0, 10.525], [-15.198, 0.0, 10.525], [-2.533, 1.595, 9.666], [-7.599, 1.595, 9.666], [-12.665, 1.595, 9.666], [-17.731, 1.595, 9.666], [-2.533, 4.786, 9.666], [-7.599, 4.786, 9.666], [-12.665, -1.595, 9.666], [-17.731, -1.595, 9.666], [0.0, 1.595, 7.737], [-5.066, 1.595, 7.737], [-10.132, 1.595, 7.737], [-15.198, 1.595, 7.737], [0.0, 4.786, 7.737], [-5.066, 4.786, 7.737], [-10.132, -1.595, 7.737], [-15.198, -1.595, 7.737], [-2.533, 0.0, 6.931], [-7.599, 0.0, 6.931], [-12.665, 0.0, 6.931], [-17.731, 0.0, 6.931], [-2.533, 3.191, 6.931], [-7.599, 3.191, 6.931], [-12.665, 3.191, 6.931], [-17.731, 3.191, 6.931]]}}, {"contact_thickness": "10 planes", "contact_strains": [0.0054, -0.0163], "area_A2": 129.32, "weight": 0.5, "values": {"electron_barrier_eV": null, "hole_barrier_eV": null, "work_function_of_slab_underside_eV": 3.645, "vacuum_level_change_on_adding_sheet_eV": 1.204, "rigid_work_of_separation_J_per_m2": 0.882, "spacing_between_outer_planes_A": 2.018}, "largest_force_eV_per_A": 0.029, "structure_from_learned_potential": {"cell_A": [[0.0, 6.382, 0.0], [-20.264, -3.191, 0.0], [0.0, 0.0, 30.541]], "symbols": ["Pt", "Se", "Se", "Pt", "Se", "Se", "Pt", "Se", "Se", "Pt", "Se", "Se", "Pt", "Se", "Se", "Pt", "Se", "Se", "Pt", "Se", "Se", "Pt", "Se", "Se", "Pt", "Se", "Se", "Pt", "Se", "Se", "Pt", "Se", "Se", "Mg", "Mg", "Mg", "Mg", "Mg", "Mg", "Mg", "Mg", "Mg", "Mg", "Mg", "Mg", "Mg", "Mg", "Mg", "Mg", "Mg", "Mg", "Mg", "Mg", "Mg", "Mg", "Mg", "Mg", "Mg", "Mg", "Mg", "Mg", "Mg", "Mg", "Mg", "Mg", "Mg", "Mg", "Mg", "Mg", "Mg", "Mg", "Mg", "Mg", "Mg", "Mg", "Mg", "Mg", "Mg", "Mg", "Mg", "Mg", "Mg", "Mg", "Mg", "Mg", "Mg", "Mg", "Mg", "Mg", "Mg", "Mg", "Mg", "Mg", "Mg", "Mg", "Mg", "Mg", "Mg", "Mg", "Mg", "Mg", "Mg", "Mg", "Mg", "Mg", "Mg", "Mg", "Mg", "Mg", "Mg", "Mg", "Mg", "Mg"], "positions_A": [[-33.175, 0.427, 22.201], [-33.182, 2.578, 23.538], [-31.355, 1.488, 20.791], [-29.494, 0.447, 22.189], [-29.496, 2.564, 23.537], [-27.661, 1.513, 20.794], [-31.338, 3.637, 22.19], [-31.336, 5.756, 23.537], [-29.481, 4.676, 20.798], [-25.808, 0.443, 22.168], [-25.806, 2.542, 23.527], [-23.954, 1.501, 20.732], [-27.656, 3.618, 22.204], [-27.65, 5.769, 23.541], [-25.824, 4.644, 20.842], [-22.135, 0.419, 22.182], [-22.121, 2.567, 23.516], [-20.287, 1.421, 20.852], [-23.962, 3.622, 22.178], [-23.971, 5.757, 23.52], [-22.142, 4.695, 20.744], [-18.432, 0.419, 22.177], [-18.446, 2.566, 23.513], [-16.618, 1.504, 20.722], [-20.283, 3.62, 22.144], [-20.28, 5.712, 23.512], [-18.429, 4.693, 20.739], [-14.76, 0.441, 22.164], [-14.759, 2.54, 23.524], [-12.911, 1.512, 20.791], [-16.606, 3.62, 22.177], [-16.597, 5.757, 23.518], [-14.748, 4.64, 20.844], [-0.002, 0.076, 18.911], [-5.052, -0.028, 18.705], [-10.148, -0.035, 18.762], [-15.186, 0.013, 18.836], [-0.001, 3.188, 18.655], [-5.083, 3.2, 18.83], [-10.125, 3.157, 18.766], [-15.22, 3.163, 18.7], [-2.536, 4.799, 17.941], [-7.596, 4.768, 17.971], [-12.665, -1.604, 17.918], [-17.74, -1.584, 17.947], [-2.53, 1.604, 17.948], [-7.605, 1.585, 17.916], [-12.676, 1.578, 17.971], [-17.734, 1.608, 17.941], [0.0, 4.786, 16.088], [-5.066, 4.786, 16.088], [-10.132, -1.595, 16.088], [-15.198, -1.595, 16.088], [0.0, 1.595, 16.088], [-5.066, 1.595, 16.088], [-10.132, 1.595, 16.088], [-15.198, 1.595, 16.088], [-2.533, 3.191, 15.201], [-7.599, 3.191, 15.201], [-12.665, 3.191, 15.201], [-17.731, 3.191, 15.201], [-2.533, 0.0, 15.201], [-7.599, 0.0, 15.201], [-12.665, 0.0, 15.201], [-17.731, 0.0, 15.201], [0.0, 3.191, 13.327], [-5.066, 3.191, 13.327], [-10.132, 3.191, 13.327], [-15.198, 3.191, 13.327], [0.0, 0.0, 13.327], [-5.066, 0.0, 13.327], [-10.132, 0.0, 13.327], [-15.198, 0.0, 13.327], [-2.533, 1.595, 12.453], [-7.599, 1.595, 12.453], [-12.665, 1.595, 12.453], [-17.731, 1.595, 12.453], [-2.533, 4.786, 12.453], [-7.599, 4.786, 12.453], [-12.665, -1.595, 12.453], [-17.731, -1.595, 12.453], [0.0, 1.595, 10.561], [-5.066, 1.595, 10.561], [-10.132, 1.595, 10.561], [-15.198, 1.595, 10.561], [0.0, 4.786, 10.561], [-5.066, 4.786, 10.561], [-10.132, -1.595, 10.561], [-15.198, -1.595, 10.561], [-2.533, 0.0, 9.715], [-7.599, 0.0, 9.715], [-12.665, 0.0, 9.715], [-17.731, 0.0, 9.715], [-2.533, 3.191, 9.715], [-7.599, 3.191, 9.715], [-12.665, 3.191, 9.715], [-17.731, 3.191, 9.715], [0.0, 0.0, 7.78], [-5.066, 0.0, 7.78], [-10.132, 0.0, 7.78], [-15.198, 0.0, 7.78], [0.0, 3.191, 7.78], [-5.066, 3.191, 7.78], [-10.132, 3.191, 7.78], [-15.198, 3.191, 7.78], [-2.533, 4.786, 7.0], [-7.599, 4.786, 7.0], [-12.665, -1.595, 7.0], [-17.731, -1.595, 7.0], [-2.533, 1.595, 7.0], [-7.599, 1.595, 7.0], [-12.665, 1.595, 7.0], [-17.731, 1.595, 7.0]]}, "structure_after_dft": {"cell_A": [[0.0, 6.382, 0.0], [-20.264, -3.191, 0.0], [0.0, 0.0, 30.541]], "symbols": ["Pt", "Se", "Se", "Pt", "Se", "Se", "Pt", "Se", "Se", "Pt", "Se", "Se", "Pt", "Se", "Se", "Pt", "Se", "Se", "Pt", "Se", "Se", "Pt", "Se", "Se", "Pt", "Se", "Se", "Pt", "Se", "Se", "Pt", "Se", "Se", "Mg", "Mg", "Mg", "Mg", "Mg", "Mg", "Mg", "Mg", "Mg", "Mg", "Mg", "Mg", "Mg", "Mg", "Mg", "Mg", "Mg", "Mg", "Mg", "Mg", "Mg", "Mg", "Mg", "Mg", "Mg", "Mg", "Mg", "Mg", "Mg", "Mg", "Mg", "Mg", "Mg", "Mg", "Mg", "Mg", "Mg", "Mg", "Mg", "Mg", "Mg", "Mg", "Mg", "Mg", "Mg", "Mg", "Mg", "Mg", "Mg", "Mg", "Mg", "Mg", "Mg", "Mg", "Mg", "Mg", "Mg", "Mg", "Mg", "Mg", "Mg", "Mg", "Mg", "Mg", "Mg", "Mg", "Mg", "Mg", "Mg", "Mg", "Mg", "Mg", "Mg", "Mg", "Mg", "Mg", "Mg", "Mg", "Mg", "Mg"], "positions_A": [[-33.18, 0.437, 22.236], [-33.188, 2.587, 23.554], [-31.35, 1.501, 20.833], [-29.497, 0.46, 22.23], [-29.494, 2.573, 23.565], [-27.664, 1.532, 20.818], [-31.339, 3.65, 22.231], [-31.344, 5.767, 23.564], [-29.486, 4.689, 20.841], [-25.808, 0.46, 22.194], [-25.804, 2.552, 23.548], [-23.952, 1.525, 20.747], [-27.656, 3.628, 22.239], [-27.649, 5.778, 23.556], [-25.822, 4.657, 20.88], [-22.134, 0.436, 22.211], [-22.123, 2.583, 23.525], [-20.286, 1.441, 20.882], [-23.962, 3.639, 22.213], [-23.966, 5.774, 23.534], [-22.146, 4.721, 20.757], [-18.436, 0.437, 22.208], [-18.448, 2.583, 23.523], [-16.618, 1.527, 20.74], [-20.285, 3.645, 22.163], [-20.284, 5.727, 23.53], [-18.424, 4.721, 20.751], [-14.762, 0.46, 22.19], [-14.768, 2.55, 23.546], [-12.904, 1.532, 20.814], [-16.609, 3.638, 22.211], [-16.605, 5.775, 23.531], [-14.749, 4.654, 20.881], [0.001, 0.048, 18.894], [-5.057, -0.029, 18.744], [-10.146, -0.027, 18.792], [-15.181, 0.008, 18.85], [0.002, 3.171, 18.704], [-5.082, 3.194, 18.844], [-10.117, 3.166, 18.796], [-15.206, 3.162, 18.739], [-2.534, 4.788, 17.939], [-7.598, 4.779, 17.971], [-12.662, -1.608, 17.9], [-17.731, -1.591, 17.951], [-2.532, 1.598, 17.953], [-7.601, 1.583, 17.898], [-12.666, 1.588, 17.97], [-17.729, 1.598, 17.94], [0.0, 4.786, 16.086], [-5.066, 4.786, 16.086], [-10.132, -1.595, 16.086], [-15.198, -1.595, 16.086], [0.0, 1.595, 16.086], [-5.066, 1.595, 16.086], [-10.132, 1.595, 16.086], [-15.198, 1.595, 16.086], [-2.533, 3.191, 15.177], [-7.599, 3.191, 15.177], [-12.665, 3.191, 15.177], [-17.731, 3.191, 15.177], [-2.533, 0.0, 15.177], [-7.599, 0.0, 15.177], [-12.665, 0.0, 15.177], [-17.731, 0.0, 15.177], [0.0, 3.191, 13.307], [-5.066, 3.191, 13.307], [-10.132, 3.191, 13.307], [-15.198, 3.191, 13.307], [0.0, 0.0, 13.307], [-5.066, 0.0, 13.307], [-10.132, 0.0, 13.307], [-15.198, 0.0, 13.307], [-2.533, 1.595, 12.441], [-7.599, 1.595, 12.441], [-12.665, 1.595, 12.441], [-17.731, 1.595, 12.441], [-2.533, 4.786, 12.441], [-7.599, 4.786, 12.441], [-12.665, -1.595, 12.441], [-17.731, -1.595, 12.441], [0.0, 1.595, 10.534], [-5.066, 1.595, 10.534], [-10.132, 1.595, 10.534], [-15.198, 1.595, 10.534], [0.0, 4.786, 10.534], [-5.066, 4.786, 10.534], [-10.132, -1.595, 10.534], [-15.198, -1.595, 10.534], [-2.533, 0.0, 9.708], [-7.599, 0.0, 9.708], [-12.665, 0.0, 9.708], [-17.731, 0.0, 9.708], [-2.533, 3.191, 9.708], [-7.599, 3.191, 9.708], [-12.665, 3.191, 9.708], [-17.731, 3.191, 9.708], [0.0, 0.0, 7.754], [-5.066, 0.0, 7.754], [-10.132, 0.0, 7.754], [-15.198, 0.0, 7.754], [0.0, 3.191, 7.754], [-5.066, 3.191, 7.754], [-10.132, 3.191, 7.754], [-15.198, 3.191, 7.754], [-2.533, 4.786, 6.99], [-7.599, 4.786, 6.99], [-12.665, -1.595, 6.99], [-17.731, -1.595, 6.99], [-2.533, 1.595, 6.99], [-7.599, 1.595, 6.99], [-12.665, 1.595, 6.99], [-17.731, 1.595, 6.99]]}}], "notes_on_the_results": {"why_null": "Values of electron_barrier_eV and hole_barrier_eV that aren't known to be sound are left out.", "notes": ["some of the sheet's atoms lie about a bond's length from the contact's, so mixed states may lie in its gap"]}, "run_times": ["starting structure from the learned potential PET-MAD, 2 runs (97 to 113 atoms): 47 to 66 s each on 16 vCPUs (AMD EPYC).", "r²SCAN+rVV10 relaxation in our DFT code, 2 runs (97 to 113 atoms): 240 to 492 s each on 60 vCPUs (AMD EPYC, Intel Xeon).", "r²SCAN+rVV10 single point in our DFT code, 2 runs (97 to 113 atoms): 128 to 214 s each on 60 vCPUs (AMD EPYC, Intel Xeon).", "r²SCAN+rVV10 single points on the whole and its two parts in our DFT code, 2 runs (97 to 113 atoms): 197 to 418 s each on 60 vCPUs (AMD EPYC).", "single point in r²SCAN+rVV10, in our DFT code, 2 runs (64 to 80 atoms): 35 to 190 s each on 16 vCPUs (AMD EPYC, Intel Xeon)."]}